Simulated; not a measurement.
{"formula": "Ca3Cu3Si", "space_group": "C2/m", "property": "orbital make-up of the electronic states", "method": {"name": "r²SCAN, with Löwdin's projections of the states", "program": "our DFT code", "known_error": "In our tests on 61 crystals, our DFT code and VASP agreed within 0.05 eV on a centre and 1 point on a share nine times in ten, but another choice of orbitals often changes a share by 10 to 60% of itself, and typically moves a centre by 0.1 eV, or by 0.3 for an early metal's d and 0.7 for a metal's p."}, "notes": ["Our DFT code projects the states on free atoms' orbitals, made orthogonal by Löwdin's method, and our own script averages over energy, so counts and shares are approximate.", "A shell's centre is the mean energy of the middle 80% of its filled states, over all its element's atoms, and its marks are the means around their 10% and 90% points. Its count includes its share of the bonds, so a formally empty shell has one too.", "Energies are from the Fermi level, and states are counted down to −12 eV, or −17 for Si 3p. A shell may have gaps between its marks, so its centre is a mean and needn't be a level. Weight in a distant band can pull a mark far out, and the centre too.", "Densities of states are of both spins, and are converged to about 5%, except beside narrow peaks and in dips. Those at the Fermi level are averaged over about 0.1 eV, so beside a steep edge they take in its tail.", "The rest of the states lies in shells that aren't named, such as most elements' outer s, or in no orbital, as between the atoms. Most metals' empty p shells aren't projected on, so their neighbours' counts and shares take in part of that weight.", "The empty d shell of Ca is projected on for the shares, and not for the counts.", "The d shell of Ca is wide enough to take in part of the neighbours' states, so its weight at the Fermi level can be too high."], "structure": {"cell": {"a": 10.806, "b": 4.128, "c": 14.471, "beta": 109.1}, "sites": [["Ca", "4i", 0.022, 0, 0.3861], ["Ca", "4i", 0.1071, 0, 0.9217], ["Ca", "4i", 0.2468, 0, 0.2311], ["Cu", "4i", 0.3079, 0, 0.4639], ["Cu", "4i", 0.4096, 0, 0.9227], ["Cu", "4i", 0.4486, 0, 0.765], ["Si", "4i", 0.2618, 0, 0.6158]], "relaxed_in": "r²SCAN", "starting_structure": "a calculated one from the Alexandria database"}, "values": {"filled_shells": {"Cu 3d": {"electrons_per_atom": 9.8, "centre_eV": -3.19, "lower_mark_eV": -3.9, "upper_mark_eV": -2.5}, "Si 3p": {"electrons_per_atom": 3.9, "centre_eV": -2.77, "lower_mark_eV": -5.1, "upper_mark_eV": -0.5}}, "states_at_the_fermi_level_per_eV_per_atom": 0.45, "mean_states_per_eV_per_atom_in_ranges_from_the_fermi_level": {"−1.5 to 0 eV": 0.44, "−0.3 to 0 eV": 0.44, "0 to 0.3 eV": 0.52, "0 to 1.5 eV": 0.59}, "shares_at_the_fermi_level_percent": {"Ca 3d": 40, "Si 3p": 16, "Cu 3d": 7, "the rest": 37}, "states_at_the_fermi_level_per_eV_per_atom_of_its_element": {"Ca 3d": 0.42, "Cu 3d": 0.078, "Si 3p": 0.5}}, "ground_state": {"method": "r²SCAN", "program": "our DFT code", "energy_above_hull_meV_per_atom": 62, "magnetic_order": "none"}, "notes_on_the_results": {"notes": ["Within 1.5 eV of the Fermi level the density of states, per eV and atom and averaged over about 0.1 eV, is highest (0.75) at +1.35 eV. Within 1.5 eV of the Fermi level it is lowest (0.38) at −0.75 eV."]}, "run_times": {"this_property": ["Our DFT code, r²SCAN single point with density of states, 2 runs (14 atoms, 9×9×9 k-mesh, 17×17×17 k-mesh for the density of states): 3.8 to 7.0 min each on 16 vCPUs (AMD EPYC).", "Of these, the runs added for the analysis of the shells (methods run: r²SCAN) used 1.9 vCPU-hours.", "Of these, the runs added for the analysis of the Fermi level (methods run: r²SCAN) used 60 vCPU-minutes.", "A calculation may also rest on runs that weren't added for it."]}}